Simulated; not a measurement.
{"formula": "C16H12CuN8", "space_group": "C2/c", "property": "band gap and magnetic moments under pressure", "method": {"name": "r²SCAN+rVV10, from cells of slightly less and more volume with the shape and atoms relaxed, at 0 K", "program": "dft", "known_error": "In our tests of r²SCAN on nine mostly stiff crystals without moments, the gap's dE/d ln V was on average 1.0 eV from the measured one and its dE/dP 7 meV per GPa, though a soft crystal's error per GPa can be many times that, and those tests say nothing of a magnet's slopes."}, "notes": ["Its molecules, chains or layers are only weakly bound to one another, so the modulus, and any slope per GPa, is rough.", "The remaining notes are on the crystal's structure and ground state.", "Without a U, the gap in r²SCAN+rVV10 of a compound with moments on an open d shell can be several times too narrow.", "r²SCAN+rVV10 can choose the wrong magnetic order, or give one to a crystal that really has none."], "caution": "Some of these results are doubtful; see the notes after them.", "values": {"gap_slope_with_pressure_meV_per_GPa": null, "gap_slope_with_log_volume_eV": null, "least_direct_gap_slope_with_log_volume_eV": null, "log_moment_slope_with_log_volume": null, "hydrostatic_bulk_modulus_GPa": 13.8}, "structure": {"cell": {"a": 18.073, "b": 8.96, "c": 12.754, "beta": 129.33}, "sites": [["Cu", "4c", 0.25, 0.25, 0], ["C", "8f", 0.047, 0.1305, 0.261], ["C", "8f", 0.0549, 0.1935, 0.9355], ["C", "8f", 0.1054, 0.2694, 0.329], ["C", "8f", 0.1074, 0.1876, 0.6813], ["C", "8f", 0.107, 0.3428, 0.4269], ["C", "8f", 0.1583, 0.3329, 0.2953], ["C", "8f", 0.1553, 0.4761, 0.4805], ["C", "8f", 0.2047, 0.4676, 0.3527], ["N", "8f", 0.0191, 0.1963, 0.5716], ["N", "8f", 0.1283, 0.1902, 0.9575], ["N", "8f", 0.1894, 0.1814, 0.7726], ["N", "8f", 0.2013, 0.4599, 0.9415], ["H", "8f", 0.0331, 0.1163, 0.1647], ["H", "8f", 0.0684, 0.2992, 0.4592], ["H", "8f", 0.0896, 0.0338, 0.3232], ["H", "8f", 0.1631, 0.2799, 0.2234], ["H", "8f", 0.1573, 0.4637, 0.0559], ["H", "8f", 0.2445, 0.4788, 0.826]], "relaxed_in": "r²SCAN+rVV10", "starting_structure": "a measured one from the Crystallography Open Database"}, "ground_state": {"method": "r²SCAN+rVV10", "program": "dft", "energy_above_hull_meV_per_atom": 270, "band_gap_eV": 1.81, "magnetic_order": "ferromagnetic", "kind_of_order_is_decided_in_this_method": false}, "notes_on_the_results": {"notes": ["With 2% less and more volume (steps of 0.02 in ln V), and the shape and atoms relaxed, in the same magnetic order, the pressure changes by +0.29 and −0.26 GPa, which is a bulk modulus of 13.8 GPa. Each 1% of volume changes a by −0.13%, b by 0.31% and c by 0.59%, and the angles too.", "The r²SCAN+rVV10 gap changes by −30 meV when squeezed and by +17 meV when stretched. Those make no single slope. The squeezed side alone gives a dE/d ln V of 1.49 eV and the stretched side 0.86, and neither counts as a result.", "The least direct gap changes by −30 meV when squeezed and by +17 meV when stretched. Those make no single slope. The squeezed side alone gives a dE/d ln V of 1.49 eV and the stretched side 0.85, and neither counts as a result.", "The moments are too weak for a slope, at 0.033 μB per atom. From the squeezed cell to the stretched one, the integral of the spin density's size is 0.033, 0.033 and 0.033 μB per atom.", "The remaining notes are on the crystal's structure and ground state.", "The magnetic order is undecided, since the lowest states are too close to rank with confidence. The spins lie 7.0 Å or more apart and hardly couple, so they would be paramagnetic at all but the lowest temperatures."]}, "run_times": {"this_property": ["r²SCAN+rVV10 relaxation in a fixed cell, 9 runs (74 atoms, 48 k-points, spin-polarised): from 38 s (1 step) to 2.2 min (7 steps) on 16 vCPUs (AMD EPYC), summing to 14 min.", "r²SCAN+rVV10 single point with band energies, 3 runs (74 atoms, 48 k-points, spin-polarised): from 44 s (bands at 27 k-points) to 61 s (bands at 32 k-points) on 16 vCPUs (AMD EPYC), summing to 2.6 min.", "Together these used 4.4 vCPU-hours."]}}